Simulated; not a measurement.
{"formula": "Sc2TiVO6", "space_group": "R3", "property": "piezoelectric response", "method": {"name": "r²SCAN+U (U = 1.4 eV on Ti and 1 eV on V), from the Berry phases and stresses of strained cells, the Born charges and the vibrations at Γ, at 0 K, with those charges from Berry phases, and with the electronic permittivity in HSE06, in its magnetic order and averaged over that order's domains", "program": "dft", "known_error": "In our tests of r²SCAN on three crystals like wurtzite, d₃₃ was 2 to 20% from the measured one, and a soft crystal's coefficients, or those whose electrons' and atoms' parts largely cancel, can be much further off; none of those tests was on a magnet."}, "notes": ["Perturbation theory here doesn't take r²SCAN with spin, so the electronic permittivity, on which k² and g rest in part, is HSE06's. In our tests HSE06's electronic permittivity was 5% below the measured one in MnO, and 7 to 25% below PBEsol+U's in four oxides.", "The coefficients are the independent ones of one structural domain, in Voigt's notation, with x along a and y in the plane of a and b. e is for a held strain, and d for a free crystal. Both change sign in the inverted crystal.", "The remaining notes are on the crystal's structure and ground state.", "In our tests on oxides, the gap in r²SCAN with a U missed measured ones by 0.5 eV on average, and was about as often too wide as too narrow.", "r²SCAN+U can choose the wrong magnetic order, or give one to a crystal that really has none."], "caution": "Some of these results are doubtful; see the notes after them.", "structure": {"cell": {"a": 5.223, "c": 14.041}, "sites": [["Sc", "3a", 0, 0, 0], ["Sc", "3a", 0, 0, 0.4963], ["Ti", "3a", 0, 0, 0.2061], ["V", "3a", 0, 0, 0.7032], ["O", "9b", 0.0361, 0.3413, 0.2702], ["O", "9b", 0.0448, 0.6725, 0.7746]], "relaxed_in": "r²SCAN+U (U = 1.4 eV on Ti and 1 eV on V)", "starting_structure": "a calculated one from the Alexandria database"}, "values": {"largest_longitudinal_e_C_per_m2": 1.09, "largest_longitudinal_d_pC_per_N": 4.8, "largest_shear_d_pC_per_N": 4.3, "size_of_hydrostatic_d_pC_per_N": 3.5, "largest_longitudinal_g_mV_m_per_N": 26.7, "largest_thickness_coupling_k2_percent": 2.6, "largest_shear_thickness_coupling_k2_percent": 0.9, "largest_clamped_film_e31f_C_per_m2": 0.38, "largest_harvesting_figure_GPa": 0.82, "e_C_per_m2": {"e11": -0.03, "e14": 0.22, "e15": 0.1, "e22": 0.02, "e31": 0.29, "e33": 1.09}, "d_pC_per_N": {"d11": -0.1, "d14": 2.3, "d15": 1.0, "d22": 0.3, "d31": -0.6, "d33": 4.8}, "elastic_constants_GPa": {"C11": 319, "C12": 158, "C13": 124, "C33": 262, "C44": 95.8, "C14": -1.1, "C15": -8.6}}, "ground_state": {"method": "r²SCAN+U", "program": "dft", "energy_above_hull_meV_per_atom": 31, "magnetic_order": "antiferromagnetic"}, "notes_on_the_results": {"notes": ["The longitudinal e is largest in size along c, at +1.09 C/m². Of that, −0.04 comes from the electrons with the atoms held, and +1.13 from the atoms' shifts, to which the vibration at 264 cm⁻¹ (56% Sc and 33% V, by kinetic energy) gives +0.65.", "A plate's most nearly longitudinal thickness vibration has a coupling k² of up to 2.6%, with the plate's normal along c. Along it, the static permittivity with the cell held is 19.6, and the stiffness against stretching is 262 GPa. A shear thickness vibration's k² is up to 0.9%, with the normal along (x, y, z) = (0.23, 0.53, 0.82). Its motion is along (x, y, z) = (−0.55, −0.55, 0.63), with an e of 0.36 C/m² in size and a stiffness at zero field of 85.3 GPa. The static permittivity along that normal is 19.5.", "In a film that its substrate holds in the plane, the transverse coefficient e₃₁,f, which is the charge on its faces for a stretch in the plane, is up to 0.38 C/m² in size, with the film's normal along (x, y, z) = (0.82, 0.29, 0.49). With that normal, e₃₁,f is +0.38 C/m² for a stretch along (x, y, z) = (−0.56, 0.28, 0.78), against −0.02 for one across that. Of the +0.38, +0.19 comes from the electrons with the atoms held, and +0.19 from the atoms' shifts, to which the vibration at 264 cm⁻¹ (56% Sc and 33% V, by kinetic energy) gives +0.19. The harvesting figure e₃₁,f²/ε is up to 0.82 GPa, with the normal along (x, y, z) = (0.83, 0.29, 0.48), where the film's relative permittivity is 19.6.", "In size, the largest longitudinal d is 4.8 pC/N, along c. The largest voltage coefficient g of a plate with electrodes on its faces, which is d over the free crystal's permittivity, both along its normal, is 26.7 mV m/N, along c. The largest shear coefficient of any cut is 4.3 pC/N in size, with the field along (x, y, z) = (0.00, −0.63, 0.78), and the shear in a plane that contains the field. The hydrostatic coefficient, which is the polarisation that an equal pressure on all sides gives, is 3.5 pC/N in size. For a field along the polar axis, in whichever sense gives the larger result, the least of the three principal strain coefficients is −0.7 pC/N. That is no further from zero than its error of 0.8 pC/N, so its sign isn't settled.", "For comparison, the crystal was relaxed again and calculated wholly in PBEsol, with a U of 2.4 eV on V. Its volume there is 1.6% smaller. Its gap on the k-mesh is then 1.06 eV. That gives a largest longitudinal e of 1.21 C/m² and d of 5.4 pC/N. That relaxation, and any run in PBEsol with phonons or Berry phases, count in this record's times, but not in its values."]}, "run_times": {"this_property": ["r²SCAN+U finite-difference Γ-point phonons with their ground state (20 atoms, 96 k-points, spin-polarised): 23 min on 16 vCPUs (AMD EPYC).", "r²SCAN+U single point with Berry-phase polarisation, 74 runs (20 atoms, spin-polarised): from 36 s (210 k-points) to 3.5 min (245 k-points) on 16 vCPUs, summing to 1.9 h.", "HSE06 single point (20 atoms, 36 k-points, spin-polarised): 2.2 min on 16 vCPUs (Intel Xeon).", "HSE06 DFPT permittivity and Born charges with their ground state (20 atoms, 36 k-points, further k-points of its own for the field's response, spin-polarised): 11 min on 32 vCPUs (Intel Xeon).", "PBEsol+U single point (20 atoms, 48 k-points, spin-polarised): 38 s on 4 vCPUs (AMD EPYC).", "PBEsol+U single point (20 atoms, 192 k-points, spin-polarised): 26 s on 16 vCPUs (AMD EPYC).", "PBEsol+U relaxation (20 atoms, 48 k-points, spin-polarised, 6 steps): 22 s on 16 vCPUs (AMD EPYC).", "PBEsol+U single point with band energies, 2 runs (20 atoms, 192 k-points, spin-polarised): 34 s (bands at 52 k-points) and 57 s (bands at 156 k-points) on 16 vCPUs (AMD EPYC).", "PBEsol+U DFPT Γ-point phonons, permittivity and Born charges with their ground state (20 atoms, 96 k-points, further k-points of its own for the field's response, spin-polarised): 5.2 min on 16 vCPUs (Intel Xeon).", "PBEsol+U single point with Berry-phase polarisation, 13 runs (20 atoms, 210 k-points, spin-polarised): 16 to 79 s each on 16 vCPUs, summing to 9.1 min.", "Together these used 47 vCPU-hours."]}}